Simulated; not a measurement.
{"formula": "Ho5Pt3", "space_group": "P6_3/mcm", "property": "relaxed structure and formation energy", "method": {"name": "r²SCAN", "program": "our DFT code", "known_error": "On compounds of trivalent lanthanides with 4f in the core in our tests, it missed measured volumes by 1.5% and five formation enthalpies by 0.1 eV per atom on average. Its competing phases and elements may have used any of our builds. Put on one zero, their energies agreed within 0.13 meV per atom in nine of ten, but about one magnetic run in fifty ended in another state."}, "notes": ["A learned potential took the relaxation's first steps, and DFT finished it. No distortion of lower symmetry was looked for, except any that an order of spins or orbitals brings, so the crystal may be unstable against one.", "The values with spin–orbit coupling rest on a further run, with no atom moved. All the others leave it out. The coupling's change in the states at the Fermi level is from a coarse mesh of k-points, which in our tests left it up to 0.06 per eV per atom off.", "The hull is built from a list of measured and predicted phases of these elements, in the same method. Most of those were relaxed by a learned potential and then loosely by DFT, which in a few left the potential's cell as it was.", "The states at the Fermi level are averaged over about 0.1 eV.", "A label such as Ho1 counts that element's sites, in the structure's order.", "A real form can lie above another if it is made at high pressure or temperature. DFT can also misrank two forms, as r²SCAN puts rutile above anatase, and hcp Co above bcc.", "Ho is calculated as trivalent, with its 4f electrons held in the core, so their moment and levels are left out. Its PAW file is pslibrary's, regenerated with an added f projector that was set by agreement with VASP.", "Its values with spin–orbit coupling are our DFT code's without it, plus the changes that VASP finds in r²SCAN, since our DFT code can't add it with our PAW files that hold 4f electrons in the core."], "values": {"formation_energy_eV_per_atom": -1.114, "energy_above_hull_meV_per_atom": 34, "band_gap_eV": 0.0, "states_at_fermi_level_per_eV_per_atom": 0.83, "unenhanced_sommerfeld_coefficient_mJ_per_K2_per_mol_of_atoms": 1.95, "density_g_per_cm3": 12.69, "volume_Å3_per_atom": 23.07, "magnetic_order_without_4f_moments": "none", "formation_energy_with_spin_orbit_eV_per_atom": -1.104, "band_gap_with_spin_orbit_eV": 0.0, "states_at_fermi_level_with_spin_orbit_per_eV_per_atom": 0.79, "dimensions_of_bonding": 3, "is_polar": false, "nearest_neighbours_Å": {"Ho–Pt": 2.89}, "neighbours": {"Ho1": "6 Pt at 2.99 Å and 8 Ho (2 at 3.05 and 6 at 3.56 Å)", "Ho2": "5 Pt (2 at 2.89, 1 at 3.00 and 2 at 3.29 Å) and 10 Ho (4 at 3.56, 2 at 3.57 and 4 at 3.68 Å)", "Pt": "9 Ho at 2.89 to 3.29 Å"}, "shortest_distances_of_other_pairs_Å": {"Pt–Pt": 3.52}, "lowest_mixture_of_other_formulas": [{"formula": "Ho2Pt", "space_group": "Pnma", "share_of_atoms": 0.75, "formation_energy_eV_per_atom": -1.059, "structure_is_from": "the Materials Project"}, {"formula": "HoPt", "space_group": "Pnma", "share_of_atoms": 0.25, "formation_energy_eV_per_atom": -1.416, "structure_is_from": "the Materials Project"}], "energy_above_that_mixture_meV_per_atom": 34}, "structure": {"cell": {"a": 8.364, "c": 6.093}, "sites": [["Ho", "4d", "1/3", "2/3", 0], ["Ho", "6g", 0.2465, 0, 0.25], ["Pt", "6g", 0.6052, 0, 0.25]], "relaxed_in": "r²SCAN", "before_relaxation": {"source": "a calculated one from the Materials Project", "space_group": "P6_3/mcm", "cell": {"a": 8.423, "c": 6.152}, "sites": [["Ho", "4d", "1/3", "2/3", 0], ["Ho", "6g", 0.2446, 0, 0.25], ["Pt", "6g", 0.6075, 0, 0.25]]}}, "notes_on_the_results": {"notes": ["The formation energy is relative to hcp Ho (with weak ferromagnetic 5d moments in r²SCAN; another order or stacking of that metal may lie slightly lower) and fcc Pt.", "Another structure of this formula, one from Alexandria in space group P4/ncc, lies 34 meV per atom below the crystal. That structure has a formation energy of −1.148 eV per atom and 23.8 Å³ per atom, and is listed with 32 atoms in its primitive cell. On its own mesh of k-points, that structure's gap is zero in r²SCAN.", "The relaxed crystal is itself among the listed phases, one from the Materials Project, and the Materials Project or the COD lists a sample in its space group.", "Formation energies here have false steps from one lanthanide to the next. The energy above the hull mostly cancels these steps. These calculations overstate the lanthanides' contraction.", "No lower state came from starting with parallel or opposed spins.", "In r²SCAN the crystal came out without moments, but a metal with much Ho can have a lower state with weak 5d moments, as the element has. Its formation energy, and any height above the hull, would then be slightly too high."]}, "run_times": {"relaxation_and_ground_state": ["The learned potential PET-OMat, first guess at the structure, which DFT may not use (16 atoms): 6 s on 4 vCPUs (AMD EPYC).", "Our DFT code, r²SCAN single point, 11 runs (16 atoms): from 14 s (150 k-points, light settings) to 33 s (288 k-points) on 4 vCPUs (AMD EPYC), summing to 4.2 min.", "Our DFT code, r²SCAN single point, 8 runs (spin-polarised, light settings): from 17 s (16 atoms, 150 k-points) to 2.0 min (32 atoms, 108 k-points) on 16 vCPUs (AMD EPYC), summing to 4.8 min.", "Our DFT code, r²SCAN relaxation (16 atoms, 150 k-points, 5 steps): 15 s on 16 vCPUs (AMD EPYC).", "Our DFT code, r²SCAN single point with band energies (16 atoms, 175 k-points, bands at 78 k-points): 15 s on 16 vCPUs (AMD EPYC)."]}}